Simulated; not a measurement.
{"film": "organosilicate glass (SiCOH) with CH₂ as a quarter of its bridges", "guest": "Ta", "method": "Plane-wave PAW DFT in our DFT code, at Γ, in fixed periodic cells with one added atom of the guest. Many starts were proposed by a learned potential, and r²SCAN found every structure here, with a cutoff of 330 eV, coarse grids and a held total spin. Energies are single points at those structures, with a free spin and the program's search for lower electronic states, in r²SCAN, r²SCAN+rVV10 and PBEsol at 570 eV, and in HSE06 and DD-PBE0 at 510 eV. (The cutoffs are smooth, and the program's warnings quote their upper ends, 10% higher.) Another method may prefer another site, spin or path than r²SCAN's. DD-PBE0 is PBE0 with 1/ε∞ of exact exchange, here 0.44. A full shell with a wide gap was tested for a magnetic state only in r²SCAN. There is no spin–orbit coupling, and no thermal or zero-point term. A cell's highest filled and lowest empty Kohn–Sham levels are given where they lie at the guest, shifted for its images, which can put them outside the gap.", "cells": "The film is modelled by 5 periodic cells, with no surface, which were chosen from 12 for a low energy and a wide gap. Each was built from chosen groups, with no dangling bond, by Wooten, Winer and Weaire's bond switching on our own rough springs, at a chosen 1.75 g/cm³, so its chemistry is assumed, and a deposited film has more defects. The learned potential PET-MAD-S 1.6 then relaxed each, with or without a brief anneal, and kept whichever of 50 or more local disturbances lowered it, and r²SCAN+rVV10 relaxed it to zero stress. This record uses 3 of them.", "check_against_measurements": "We found no measured energy of solution or charge level to check these against. Ten ions' bonds in silica, two silicate glasses and As₂Se₃ were a mean of 3.7% from those in X-ray absorption, and mostly too long, which missed our mark of 3%. The measured ions have compensating charges nearby, which these lack, and six are in a glass of another composition.", "known_errors": "Cells scatter by a median 0.14 eV, and in 10 trials another seed's first search moved the stablest energy by a mean of 0.15 eV (each about 6% of a typical one), and at worst by 0.65 eV. In cells four times as large, 9 energies at charge +1 moved by a mean of 0.02 eV (about 1%), 16 at +2 by 0.10 eV (2%), and 10 at higher charges by 0.25 eV (5%), and at worst by 0.53 eV. About a tenth of charged sites have a potential that is centred away from the guest, and can be further off. VASP's r²SCAN, at the same structures, differed from 21 energies of solution by a mean of 0.04 eV (1.5%). A search twice as hard found a site over 0.1 eV lower for 16 of 81 charges, and ended that much higher for 3. Real films have rarer and deeper sites, and other defects, than a few small cells do, and their density may differ.", "film_alone": {"atoms_in_a_cell": {"Si": 32, "C": 16, "O": 48, "H": 32}, "density_g_per_cm3": 1.85, "r²SCAN_permittivity_at_Γ_as_a_median_of_three_cells": {"static": 3.51, "optical": 2.25}, "gap_at_Γ_eV": {"r²SCAN": 5.6, "r²SCAN+rVV10": 5.43, "PBEsol": 5.04, "HSE06": 6.34, "DD-PBE0": 8.67}}, "definitions": "An energy of solution is that of moving one atom from its own crystal (bcc Ta, relaxed in each semilocal method on a dense mesh), or from the vacuum, to the lowest site found in a cell. Any electrons go to or from the middle of that method's gap. A real contact sets another Fermi level, and each eV higher adds the charge × 1 eV, so a negative energy needn't mean that the metal dissolves. A charge is the whole cell's, and needn't be the guest's oxidation state. Its images are corrected by Kumagai and Oba's scheme. Charges from 0 to +3 were tried. A learned potential relaxed over 100 starts in a cell, in its voids and its bonds, and at each charge r²SCAN relaxed the lowest few and some others. The guest replaces no atom, so a slow reaction with the film could end lower. A charge has values only if r²SCAN leaves no loose electron, hole or spin in the film in at least half of the cells, though the film's own bonds may take up or give a pair of electrons. A level under 0 or over the gap lies in a band. Two of the film's atoms count as bonded up to 0.33 Å over their covalent radii's sum, unless both are Si, Ge, B or P and they share two or more N, O or C neighbours. A bond is listed as broken or made only if their distance also changes by over 0.5 Å, and a metal's contacts with metals, Si or Ge aren't listed.", "stablest_charge_at_mid-gap": {"r²SCAN": "0", "PBEsol": "+1", "HSE06": "+1", "DD-PBE0": "+1"}, "its_mean_energy_of_solution_eV": {"from_the_free_atom": {"r²SCAN": -4.16, "r²SCAN+rVV10": -4.55, "PBEsol": -4.94}}, "references'_moments_μB": {"the_free_atom": 3.0}, "mean_charge_levels_over_the_valence_edge_eV": {"r²SCAN": {"+3/+2": 0.17, "+2/+1": 0.78, "+1/0": 2.7}, "r²SCAN+rVV10": {"+3/+2": 0.2, "+2/+1": 0.79, "+1/0": 2.7}, "PBEsol": {"+3/+2": 0.34, "+2/+1": 0.39, "+1/0": 2.69}, "HSE06": {"+3/+2": 0.7, "+2/+1": 1.42, "+1/0": 3.28}, "DD-PBE0": {"+3/+2": 1.79, "+2/+1": 2.98, "+1/0": 4.48}}, "methods_agree_on": {"the_stablest_charge": false, "the_sign_from_its_crystal": true, "the_sign_from_the_free_atom": true}, "by_charge": {"0": {"mean_from_its_crystal_eV": {"PBEsol": 4.17}, "mean_from_the_free_atom_eV": {"r²SCAN": -4.16, "r²SCAN+rVV10": -4.55, "PBEsol": -4.77, "HSE06": -3.65, "DD-PBE0": -3.47}, "r²SCAN_lowest_sites": {"cell 1": {"the_same_in_VASP_6.6.1_eV": 3.99, "film's_bonds_changed": {"broken": {"Si–O": 2, "C–H": 1}, "made": {"Si–H": 1}}, "neighbours_Å": "O 1.88, O 1.88, C 2.15, Si 2.50", "guest's_Bader_charge_e": 1.87, "cell's_moment_μB": 1.0, "guest's_Hirshfeld_moment_μB": 0.78, "highest_filled_level": {"over_the_film's_valence_edge_eV": 3.13, "share_on_the_guest": 0.59}, "lowest_empty_level": {"over_the_film's_valence_edge_eV": 4.49, "share_on_the_guest": 0.57}, "atoms_within_3.6_Å_of_the_guest_xyz": "O 1.01 -1.16 1.08; O -1.75 -0.02 -0.69; C 1.25 1.28 -1.19; Si 1.41 -0.38 -2.03; H 2.09 1.39 -0.49; O -2.09 -0.13 2.12; Si 2.30 -2.15 0.93; Si -2.82 -0.97 -1.46; O -2.14 2.40 1.43; H 2.79 -0.92 -1.98"}, "cell 2": {"from_its_crystal_eV": 3.59, "film's_bonds_changed": {"broken": {"Si–O": 1, "C–H": 1}}, "neighbours_Å": "H 1.78, O 1.85, C 2.23, O 2.36, Si 2.46, O 2.52", "guest's_Bader_charge_e": 1.92, "cell's_moment_μB": 1.0, "guest's_Hirshfeld_moment_μB": 0.77, "highest_filled_level": {"over_the_film's_valence_edge_eV": 2.52, "share_on_the_guest": 0.56}, "lowest_empty_level": {"over_the_film's_valence_edge_eV": 4.44, "share_on_the_guest": 0.52}, "atoms_within_3.6_Å_of_the_guest_xyz": "H -1.74 -0.03 0.38; O 1.01 0.30 1.52; C 1.54 -1.02 -1.25; O -0.87 1.25 -1.80; Si -0.50 2.35 -0.51; O -1.01 -1.58 -1.69; H 2.03 -0.25 -1.85; Si 0.48 -2.04 -2.32; Si 2.25 1.30 1.96; Si 2.85 -1.96 -0.40; O 0.70 3.26 -1.16; Si -2.63 -1.56 -1.82"}, "cell 3": {"from_its_crystal_eV": 3.69, "film's_bonds_changed": {"broken": {"C–H": 2}}, "neighbours_Å": "H 1.76, H 1.78, C 2.08, C 2.20, O 2.29", "guest's_Bader_charge_e": 1.98, "cell's_moment_μB": 1.0, "guest's_Hirshfeld_moment_μB": 0.8, "highest_filled_level": {"over_the_film's_valence_edge_eV": 2.73, "share_on_the_guest": 0.59}, "lowest_empty_level": {"over_the_film's_valence_edge_eV": 4.35, "share_on_the_guest": 0.56}, "atoms_within_3.6_Å_of_the_guest_xyz": "H 0.98 1.43 -0.31; H 0.86 0.03 1.56; C -1.97 0.04 0.66; C 0.59 -1.93 -0.88; H -1.49 -0.18 1.66; O -0.41 0.07 -2.26; H 1.68 -2.03 -0.82; Si -0.04 -1.57 -2.55; Si -0.13 -3.13 0.34; O -1.62 -2.66 0.83; Si -2.77 -1.62 0.37; Si -2.87 1.62 0.99; Si -1.11 1.42 -2.94; H -1.17 3.21 0.58; H 0.78 -2.39 2.48; O -0.54 2.73 -2.22"}}}, "+1": {"mean_from_the_free_atom_eV": {"r²SCAN+rVV10": -4.53, "PBEsol": -4.94}, "r²SCAN_lowest_sites": {"cell 1": {"the_same_in_VASP_6.6.1_eV": 4.03, "charge_correction_in_that_eV": 0.48, "film's_bonds_changed": {"broken": {"Si–O": 2, "C–H": 1}, "made": {"Si–H": 1}}, "neighbours_Å": "O 1.85, O 1.86, C 2.04, Si 2.48, O 2.65", "guest's_Bader_charge_e": 2.23, "cell's_moment_μB": 0, "highest_filled_level": {"over_the_film's_valence_edge_eV": -0.12, "share_on_the_guest": 0.31}, "lowest_empty_level": {"over_the_film's_valence_edge_eV": 2.56, "share_on_the_guest": 0.57}, "atoms_within_3.6_Å_of_the_guest_xyz": "O -1.61 -0.29 -0.85; O 1.13 -1.16 0.93; C 1.22 1.20 -1.12; Si 1.35 -0.53 -2.00; H 2.12 1.22 -0.47; O -1.82 -0.31 1.89; O -1.81 2.16 1.18; Si 2.41 -2.20 0.86; Si -2.77 -1.17 -1.63; Si -2.81 1.01 1.71; H 2.75 -0.99 -1.83"}, "cell 2": {"from_its_crystal_eV": 3.78, "charge_correction_in_that_eV": 0.47, "film's_bonds_changed": {"broken": {"Si–O": 1, "C–H": 1}}, "neighbours_Å": "H 1.74, O 1.84, C 2.13, O 2.14, O 2.48, Si 2.51", "guest's_Bader_charge_e": 2.25, "cell's_moment_μB": 0, "highest_filled_level": {"over_the_film's_valence_edge_eV": -0.46, "share_on_the_guest": 0.26}, "lowest_empty_level": {"over_the_film's_valence_edge_eV": 2.46, "share_on_the_guest": 0.43}, "atoms_within_3.6_Å_of_the_guest_xyz": "H -1.21 -0.87 0.91; O 1.10 0.32 1.44; C 1.52 -0.98 -1.11; O -0.92 1.18 -1.54; O -0.99 -1.54 -1.67; Si -0.43 2.44 -0.42; H 2.01 -0.18 -1.70; Si 0.50 -2.03 -2.26; Si 2.31 1.34 1.99; Si 2.89 -1.93 -0.29; O 0.78 3.19 -1.17; Si -2.63 -1.59 -1.81"}, "cell 3": {"charge_correction_in_that_eV": 0.43, "film's_bonds_changed": {"broken": {"Si–O": 1, "C–H": 1}}, "neighbours_Å": "H 1.74, O 1.93, C 2.11, O 2.16, O 2.35, Si 2.67", "guest's_Bader_charge_e": 2.21, "cell's_moment_μB": 0, "highest_filled_level": {"over_the_film's_valence_edge_eV": 0.18, "share_on_the_guest": 0.28}, "lowest_empty_level": {"over_the_film's_valence_edge_eV": 2.56, "share_on_the_guest": 0.56}, "atoms_within_3.6_Å_of_the_guest_xyz": "H -0.94 1.30 -0.67; O 1.11 0.06 1.58; C -1.23 -1.69 0.26; O -0.18 -0.85 -1.98; O -0.96 1.29 1.71; H -2.12 -1.08 0.51; Si 2.45 0.29 -1.02; Si 0.40 1.02 2.66; Si -1.32 -2.12 -1.54; Si 0.98 -0.76 -3.22; Si -1.16 -2.91 1.67; C 2.37 2.00 -1.79"}}}, "+2": {"mean_from_its_crystal_eV": {"r²SCAN": 5.87, "r²SCAN+rVV10": 5.7, "PBEsol": 6.12}, "mean_from_the_free_atom_eV": {"r²SCAN": -2.04, "r²SCAN+rVV10": -2.61, "PBEsol": -2.81, "HSE06": -2.01, "DD-PBE0": -2.26}, "r²SCAN_lowest_sites": {"cell 1": {"from_its_crystal_eV": 5.78, "the_same_in_VASP_6.6.1_eV": 5.83, "charge_correction_in_that_eV": 1.72, "film's_bonds_changed": {"broken": {"C–H": 1}}, "neighbours_Å": "H 1.74, O 2.03, C 2.06, O 2.08, O 2.52", "guest's_Bader_charge_e": 2.22, "cell's_moment_μB": 1.0, "guest's_Hirshfeld_moment_μB": 0.84, "highest_filled_level": {"over_the_film's_valence_edge_eV": -0.54, "share_on_the_guest": 0.66}, "lowest_empty_level": {"over_the_film's_valence_edge_eV": 0.96, "share_on_the_guest": 0.6}, "atoms_within_3.6_Å_of_the_guest_xyz": "H -1.06 -0.96 -0.98; O -1.03 1.30 1.17; C 0.95 1.13 -1.43; O 0.50 -1.66 1.14; O 1.40 1.00 1.85; H 1.85 0.55 -1.71; Si -0.03 1.30 2.61; H 1.19 -2.12 -1.76; O -0.46 -0.16 3.17; Si -0.09 -1.70 2.78; Si 1.71 2.73 -0.69; Si 0.07 1.30 -3.09; Si 1.63 -2.89 0.53; Si -2.75 1.55 1.31; O 0.76 3.34 0.50; O -3.26 1.35 -0.21; C 1.22 -3.10 -1.26"}, "cell 2": {"from_its_crystal_eV": 6.25, "charge_correction_in_that_eV": 1.79, "film's_bonds_changed": {"broken": {"C–H": 1}}, "neighbours_Å": "H 1.76, C 2.06, O 2.07, O 2.11, O 2.20", "guest's_Bader_charge_e": 2.22, "cell's_moment_μB": 1.0, "guest's_Hirshfeld_moment_μB": 0.81, "highest_filled_level": {"over_the_film's_valence_edge_eV": -0.31, "share_on_the_guest": 0.66}, "lowest_empty_level": {"over_the_film's_valence_edge_eV": 0.76, "share_on_the_guest": 0.62}, "atoms_within_3.6_Å_of_the_guest_xyz": "H -0.67 -0.83 1.40; C 1.65 -0.70 -1.02; O -0.70 1.59 -1.12; O 0.73 1.79 0.84; O -0.82 -1.28 -1.59; H 2.10 0.20 -1.48; Si -0.10 2.89 -0.19; Si 0.71 -1.73 -2.25; Si -2.49 -1.17 -1.73; Si 3.04 -1.61 -0.21; O -3.08 -1.55 -0.29; O -2.76 0.40 -2.06; Si -1.86 1.68 -2.45; Si 2.19 2.10 1.85"}, "cell 3": {"from_its_crystal_eV": 5.59, "charge_correction_in_that_eV": 1.8, "film's_bonds_changed": {"broken": {"C–H": 1}}, "neighbours_Å": "H 1.70, C 2.04, O 2.08, O 2.18, O 2.28", "guest's_Bader_charge_e": 2.16, "cell's_moment_μB": 1.0, "guest's_Hirshfeld_moment_μB": 0.82, "highest_filled_level": {"over_the_film's_valence_edge_eV": -0.57, "share_on_the_guest": 0.65}, "lowest_empty_level": {"over_the_film's_valence_edge_eV": 1.2, "share_on_the_guest": 0.59}, "atoms_within_3.6_Å_of_the_guest_xyz": "H 0.39 0.06 1.66; C 1.78 -0.94 -0.34; O -1.05 -1.74 -0.42; O -0.14 2.16 0.19; O -2.07 0.84 -0.47; H 2.62 -0.23 -0.21; H -0.21 0.02 -2.93; Si -1.71 2.48 -0.39; C -0.02 -1.07 -2.88; Si 1.75 -1.25 -2.22; Si -1.50 -1.88 -2.11; Si 2.01 -2.27 1.02; Si -1.02 -2.91 0.88; O 0.52 -2.89 1.34; Si 0.89 2.82 1.37; O 2.32 2.28 0.89; O -2.48 0.29 2.37; O 0.38 2.24 2.76; O -2.01 -2.24 1.96"}}}, "+3": {"mean_from_its_crystal_eV": {"r²SCAN": 8.5, "r²SCAN+rVV10": 8.21, "PBEsol": 8.3}, "mean_from_the_free_atom_eV": {"r²SCAN": 0.58, "r²SCAN+rVV10": -0.09, "PBEsol": -0.64, "HSE06": 0.46, "DD-PBE0": 0.29}, "r²SCAN_lowest_sites": {"cell 1": {"from_its_crystal_eV": 8.47, "the_same_in_VASP_6.6.1_eV": 8.57, "charge_correction_in_that_eV": 3.65, "film's_bonds_changed": {"broken": {"Si–O": 1, "C–H": 1}, "made": {"Si–O": 1}}, "neighbours_Å": "H 1.68, O 1.80, C 2.19, O 2.20, O 2.32, O 2.62, O 2.95", "guest's_Bader_charge_e": 2.55, "cell's_moment_μB": 0, "lowest_empty_level": {"over_the_film's_valence_edge_eV": 0.25, "share_on_the_guest": 0.62}, "atoms_within_3.6_Å_of_the_guest_xyz": "H -1.56 0.56 -0.23; O -0.19 -1.25 -1.28; C -0.13 1.67 -1.41; O -1.40 -1.01 1.38; O 1.89 1.24 0.52; O 0.76 -2.12 1.34; H 0.71 2.33 -1.15; O 0.85 0.79 2.71; Si 0.22 0.91 -3.03; Si -0.53 -2.08 2.39; O -2.31 1.31 1.86; Si -2.89 -0.17 1.56; Si 1.70 2.00 2.04; O 1.48 -0.11 -3.05; Si 0.01 -2.83 -1.97"}, "cell 2": {"from_its_crystal_eV": 8.72, "charge_correction_in_that_eV": 3.63, "film's_bonds_changed": {"broken": {"Si–O": 1, "C–H": 1}, "made": {"Si–O": 1}}, "neighbours_Å": "H 1.74, O 1.87, C 2.02, O 2.08, O 2.11", "guest's_Bader_charge_e": 2.59, "cell's_moment_μB": 0, "lowest_empty_level": {"over_the_film's_valence_edge_eV": -0.14, "share_on_the_guest": 0.56}, "atoms_within_3.6_Å_of_the_guest_xyz": "H -0.71 -0.93 1.29; O 0.40 1.62 0.85; C 1.70 -0.71 -0.82; O -0.79 1.50 -1.20; O -0.80 -1.17 -1.56; H 2.13 0.17 -1.34; Si -0.18 2.79 -0.19; Si 0.76 -1.76 -2.11; Si -2.49 -1.20 -1.74; O -3.02 -1.57 -0.28; Si 3.15 -1.60 -0.04; Si -1.94 1.62 -2.52; O -2.84 0.33 -2.14"}, "cell 3": {"from_its_crystal_eV": 8.32, "charge_correction_in_that_eV": 3.8, "film's_bonds_changed": {"broken": {"C–H": 1}}, "neighbours_Å": "H 1.69, O 2.09, O 2.10, C 2.11, O 2.20, O 2.29, O 2.42", "guest's_Bader_charge_e": 2.6, "cell's_moment_μB": 0, "lowest_empty_level": {"over_the_film's_valence_edge_eV": -0.36, "share_on_the_guest": 0.61}, "atoms_within_3.6_Å_of_the_guest_xyz": "H -0.61 1.57 -0.08; O 1.27 -0.60 1.55; O -0.14 0.32 -2.07; C -1.17 0.36 1.72; O -1.05 -1.90 -0.31; O 1.57 1.48 -0.76; O 1.31 -1.82 -0.91; H -1.14 1.43 1.94; Si -0.02 -0.61 2.78; Si 1.39 1.07 -2.43; Si 0.24 -3.01 -0.58; O -2.56 1.06 -1.46; Si -1.73 0.50 -2.73; Si 2.99 -0.91 1.56; Si -3.00 -0.15 1.86; O 3.45 -0.78 0.02; Si 2.92 -1.50 -1.35; O -3.36 -1.04 0.51"}}}}, "doubts": ["Some of these results are doubtful; see the notes after them."], "notes_on_the_results": {"doubts": ["No lower charge than the stablest was tried."]}, "run_times": ["relaxations with a learned potential, and not DFT, 24 runs (129 atoms): 3 to 25 s each on one shared H100.", "relaxations at each charge, in r²SCAN at the searches' cutoff, in our DFT code, 3 runs (129 atoms): 208 to 269 s each on one H100.", "single points in r²SCAN, then r²SCAN+rVV10, then PBEsol, with the search for lower states, in our DFT code, 15 runs (128 to 129 atoms): 62 to 645 s each on 8 vCPUs (AMD EPYC, AMD EPYC 9755).", "single points in HSE06, then DD-PBE0, with the search for lower states, in our DFT code, 3 runs (128 atoms): 14 to 16 s each on one H200.", "relaxations at each charge, in r²SCAN at the searches' cutoff, in our DFT code, 2 runs (129 atoms): 805 to 1,436 s each on 4 vCPUs (AMD EPYC 9755).", "single points in HSE06, then DD-PBE0, with the search for lower states, in our DFT code, 12 runs (129 atoms): 27 to 72 s each on one H100.", "relaxations of the film with the guest taken out, in r²SCAN at the searches' cutoff, in our DFT code, 3 runs (128 atoms): 433 to 544 s each on 4 vCPUs (AMD EPYC 9755).", "single points in r²SCAN, with the search for lower states, in our DFT code, 2 runs (128 atoms): 49 to 101 s each on 8 vCPUs (AMD EPYC 9755).", "the free atom in r²SCAN, in our DFT code (1 atoms): 185 s on 8 vCPUs (Intel Xeon).", "the free atom in r²SCAN+rVV10, in our DFT code (1 atoms): 312 s on 8 vCPUs (Intel Xeon).", "the free atom in PBEsol, in our DFT code (1 atoms): 91 s on 8 vCPUs (AMD EPYC).", "the free atom in HSE06, in our DFT code (1 atoms): 146 s on 8 vCPUs (AMD EPYC).", "the free atom in DD-PBE0, in our DFT code (1 atoms): 383 s on 8 vCPUs (AMD EPYC 9755).", "the guest's own crystal, relaxed in r²SCAN, in our DFT code (1 atoms): 25 s on 8 vCPUs (Intel Xeon).", "the guest's own crystal, relaxed in r²SCAN+rVV10, in our DFT code (1 atoms): 25 s on 8 vCPUs (Intel Xeon).", "the guest's own crystal, relaxed in PBEsol, in our DFT code (1 atoms): 19 s on 8 vCPUs (AMD EPYC)."]}